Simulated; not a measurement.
{"formula": "RbHg3Br7", "space_group": "C2/m", "property": "band gap", "method": {"name": "HSE06, without phonons or spin–orbit coupling, but for the values that name the coupling", "program": "dft", "known_error": "In our tests on 150 semiconductors to which it gave 1 to 4 eV, HSE06 missed the measured gap by 0.3 eV on average, and was up to about 1 eV too narrow in ionic ones."}, "notes": ["The change that spin–orbit coupling makes to the gap is from HSE06 made self-consistent with it.", "Coordinates of k are in the reciprocal axes of the conventional cell."], "structure": {"cell": {"a": 9.218, "b": 11.412, "c": 6.67, "beta": 95.72}, "sites": [["Rb", "2a", 0, 0, 0], ["Hg", "2b", 0, 0.5, 0], ["Hg", "4h", 0, 0.2627, 0.5], ["Br", "2c", 0, 0, 0.5], ["Br", "4i", 0.3432, 0, 0.2802], ["Br", "8j", 0.1615, 0.2838, 0.2221]], "relaxed_in": "r²SCAN+rVV10", "starting_structure": "a calculated one from the Alexandria database"}, "values": {"band_gap_eV": 2.74, "gap_type": "indirect", "valence_top_at": "zone-boundary point k = (0.5, 0.5, 0)", "conduction_bottom_at": "Γ", "least_direct_gap_eV": 2.88, "least_direct_gap_at": "Γ", "band_gap_with_spin_orbit_eV": 2.7, "least_direct_gap_with_spin_orbit_eV": 2.85}, "ground_state": {"method": "r²SCAN+rVV10", "program": "dft", "energy_above_hull_meV_per_atom": 24, "band_gap_eV": 2.02, "band_gap_with_spin_orbit_eV": 1.99, "magnetic_order": "none"}, "run_times": {"this_property": ["HSE06 single point with band energies (11 atoms, 24 k-points, bands at 4 k-points): 12 s on 16 vCPUs (AMD EPYC).", "HSE06 single point (11 atoms, 12 k-points): 8 s on 16 vCPUs (Intel Xeon Platinum 8488C).", "HSE06+SOC single point (11 atoms, 12 k-points): 31 s on 16 vCPUs (AMD EPYC).", "Together these used 14 vCPU-minutes."]}}